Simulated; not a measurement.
{"material": "amorphous Y₀.₈Pr₀.₂O₁.₅ on monolayer MoS₂", "family": "amorphous insulators on monolayer channels", "design": {"channel": "MoS2", "host": "Y", "guest": "Pr", "share": 0.2, "nitrogen": 0}, "what": "one cell of amorphous Y₀.₈Pr₀.₂O₁.₅", "formula": "Pr8Y32O60", "method": "Quenched from the melt with the learned potential PET-MAD, which also gave the vibrations, and relaxed with its cell in r²SCAN (our DFT code). The gap with vibrations is from one snapshot, so its difference from the gap at rest is noisy. A gap is at Γ. It passes over one filled level for every 20 anions, and up to as many empty ones that are spread over fewer than ten atoms. The optical permittivity is from r²SCAN in VASP.", "check_against_measurements": {"summary": "This method failed its check, against 20 barriers for holes by photoemission on MoS₂ and WS₂ of one or more layers. A change of insulator was 1.31 eV off (root mean square), where 0.5 was allowed and predicting no change gives 1.28. The values were 1.0 eV off, and the worst, one each of TiO₂ and ZnO, 2.5 eV. Three changes of channel on silica were 0.95 eV off, against 0.57. Six conduction edges by internal photoemission were from 0.4 eV too low to 1.4 eV too high. These figures are from before hydrogen was tethered to the anions in the melt. The channel's gap, which the barrier for electrons subtracts, is unchecked, as are the density, the permittivity and the bonds.", "properties": {}}, "known_limit": "Where our DFT code holds a lanthanide's 4f shell in the core, it uses pslibrary's PAW files with an added f projector. That projector was set by agreement with VASP, so a repeat in VASP isn't wholly independent.", "caveats": ["The learned potential treated Pr as La. DFT has Pr with its 4f shell in the core, so the edges leave out any 4f levels.", "By our own rule, a cell is partly crystallised if its cations' strongest Bragg peak is over half a perfect crystal's. Glassy ones have 0.15 to 0.4 of it, and some lie between.", "The hybrid's gaps of these glasses can miss those of real films by about 2 eV either way. Silica's is 9.9 eV against a measured 8.9 (Afanas'ev and Stesmans, 2000)."], "quench_ps": 13.8, "partly_crystallised": false, "density_g_cm3": 5.167, "optical_permittivity_zz": 3.793, "gap_ev": {"r2scan": 3.988, "hse06": 4.953, "dielectric_dependent_pbe0": 5.806, "dielectric_dependent_pbe0_with_vibrations": 5.482}, "cations": {"Pr": {"anions_around": 6.375, "median_bond_angstrom": 2.454}, "Y": {"anions_around": 6.031, "median_bond_angstrom": 2.282}}, "largest_force_left_ev_angstrom": 0.056, "structure_from_learned_potential": {"lattice_angstrom": [[11.691, 0.0, 0.0], [0.0, 11.691, 0.0], [0.0, 0.0, 11.691]], "sites_fractional": [["O", 0.7135, 0.6605, 0.0696], ["Y", 0.5342, 0.7871, 0.4478], ["Y", 0.1785, 0.9811, 0.1715], ["O", 0.7736, 0.6191, 0.8256], ["Pr", 0.0547, 0.7253, 0.4006], ["O", 0.0237, 0.0939, 0.1345], ["Y", 0.9528, 0.6731, 0.7871], ["Pr", 0.308, 0.4372, 0.1333], ["O", 0.4405, 0.5994, 0.0968], ["Y", 0.6081, 0.624, 0.702], ["Y", 0.1065, 0.6752, 0.0987], ["O", 0.5314, 0.4753, 0.7891], ["O", 0.7204, 0.5069, 0.6009], ["O", 0.2404, 0.5996, 0.2428], ["O", 0.3538, 0.7624, 0.3934], ["Y", 0.0609, 0.2966, 0.077], ["O", 0.0034, 0.4963, 0.7285], ["O", 0.9803, 0.6547, 0.9674], ["Y", 0.7815, 0.7564, 0.2219], ["O", 0.6196, 0.9548, 0.3983], ["O", 0.1816, 0.2846, 0.2197], ["Y", 0.782, 0.9447, 0.4984], ["O", 0.453, 0.3026, 0.1137], ["O", 0.886, 0.0356, 0.6447], ["O", 0.2646, 0.546, 0.7425], ["O", 0.3589, 0.0042, 0.8298], ["O", 0.1499, 0.8581, 0.5437], ["O", 0.4836, 0.1413, 0.3233], ["O", 0.6871, 0.2583, 0.8769], ["Y", 0.3257, 0.5642, 0.4066], ["Y", 0.2265, 0.8784, 0.8839], ["Y", 0.2351, 0.7073, 0.652], ["O", 0.4171, 0.2388, 0.7536], ["O", 0.7063, 0.4149, 0.1376], ["O", 0.669, 0.7677, 0.5787], ["O", 0.1606, 0.2991, 0.6872], ["Y", 0.4919, 0.9005, 0.754], ["O", 0.563, 0.7406, 0.8396], ["Y", 0.7241, 0.7971, 0.9207], ["Y", 0.9356, 0.9691, 0.0041], ["O", 0.8534, 0.8024, 0.3884], ["O", 0.9522, 0.5455, 0.4452], ["O", 0.9142, 0.3016, 0.1945], ["Y", 0.5846, 0.2848, 0.2408], ["Pr", 0.5649, 0.9906, 0.2084], ["O", 0.116, 0.7738, 0.7738], ["Y", 0.0118, 0.9082, 0.6808], ["Y", 0.2754, 0.1304, 0.7184], ["Pr", 0.4932, 0.3028, 0.9187], ["O", 0.123, 0.4772, 0.0447], ["Y", 0.1516, 0.4364, 0.8514], ["Y", 0.8097, 0.6512, 0.5098], ["O", 0.1723, 0.0653, 0.345], ["Y", 0.2789, 0.9395, 0.4493], ["O", 0.3671, 0.9411, 0.1852], ["O", 0.8974, 0.3796, 0.9531], ["Y", 0.0148, 0.1909, 0.7834], ["Y", 0.7488, 0.0967, 0.7751], ["O", 0.4483, 0.9191, 0.5621], ["O", 0.8891, 0.8616, 0.8452], ["O", 0.3326, 0.4286, 0.9342], ["O", 0.9257, 0.6183, 0.2019], ["Y", 0.0045, 0.1647, 0.31], ["Y", 0.5972, 0.4516, 0.4639], ["O", 0.6781, 0.1034, 0.5935], ["O", 0.1267, 0.2582, 0.9117], ["Pr", 0.3008, 0.2366, 0.3717], ["O", 0.2568, 0.3986, 0.4742], ["Y", 0.7882, 0.2487, 0.0422], ["Pr", 0.7869, 0.4146, 0.7803], ["Y", 0.0764, 0.435, 0.5524], ["Pr", 0.3777, 0.3988, 0.6523], ["Y", 0.3591, 0.751, 0.1928], ["Y", 0.5174, 0.1046, 0.5063], ["O", 0.8674, 0.0796, 0.4013], ["O", 0.6633, 0.1512, 0.1421], ["O", 0.712, 0.5818, 0.35], ["O", 0.4935, 0.3027, 0.5118], ["Y", 0.8556, 0.5428, 0.0399], ["O", 0.1455, 0.8153, 0.2449], ["O", 0.6465, 0.9619, 0.8442], ["Y", 0.8203, 0.2185, 0.5156], ["O", 0.1715, 0.6058, 0.5079], ["O", 0.9748, 0.3078, 0.4405], ["O", 0.8855, 0.1258, 0.9141], ["O", 0.3518, 0.7766, 0.7741], ["Pr", 0.4006, 0.6205, 0.9004], ["O", 0.9327, 0.7517, 0.6076], ["O", 0.566, 0.7642, 0.2501], ["O", 0.478, 0.4626, 0.309], ["O", 0.8651, 0.2641, 0.6908], ["Y", 0.8627, 0.4388, 0.3158], ["O", 0.475, 0.5889, 0.5438], ["O", 0.7871, 0.889, 0.0909], ["Y", 0.5944, 0.5686, 0.1875], ["O", 0.3202, 0.1087, 0.5353], ["O", 0.1021, 0.8962, 0.0222], ["O", 0.1192, 0.0327, 0.7744], ["O", 0.2705, 0.7364, 0.016], ["O", 0.7223, 0.3284, 0.3903]]}, "structure_after_r2scan": {"lattice_angstrom": [[11.691, -0.033, 0.01], [-0.033, 11.601, -0.036], [0.01, -0.036, 11.687]], "sites_fractional": [["O", 0.7361, 0.6436, 0.0712], ["Y", 0.5368, 0.7865, 0.4428], ["Y", 0.1916, 0.9896, 0.168], ["O", 0.7635, 0.6306, 0.81], ["Pr", 0.0473, 0.7237, 0.3866], ["O", 0.0292, 0.0878, 0.1397], ["Y", 0.9434, 0.6879, 0.7865], ["Pr", 0.3172, 0.4458, 0.1321], ["O", 0.4516, 0.6102, 0.0865], ["Y", 0.601, 0.6243, 0.6994], ["Y", 0.1183, 0.6967, 0.0993], ["O", 0.5167, 0.4801, 0.7897], ["O", 0.7099, 0.5001, 0.6004], ["O", 0.2457, 0.6093, 0.2334], ["O", 0.3609, 0.7565, 0.3895], ["Y", 0.0821, 0.2803, 0.0879], ["O", 0.9845, 0.5013, 0.7203], ["O", 0.017, 0.6257, 0.9475], ["Y", 0.7759, 0.7525, 0.2255], ["O", 0.6249, 0.9536, 0.4013], ["O", 0.2354, 0.266, 0.1906], ["Y", 0.78, 0.9256, 0.5172], ["O", 0.5099, 0.3686, 0.101], ["O", 0.8828, 0.0359, 0.6555], ["O", 0.2428, 0.5509, 0.7452], ["O", 0.3547, 0.0068, 0.8277], ["O", 0.1486, 0.8576, 0.5278], ["O", 0.488, 0.1435, 0.3181], ["O", 0.6864, 0.2666, 0.8796], ["Y", 0.32, 0.5649, 0.4026], ["Y", 0.2193, 0.8845, 0.8778], ["Y", 0.2289, 0.708, 0.645], ["O", 0.4053, 0.2439, 0.7514], ["O", 0.7421, 0.4118, 0.1594], ["O", 0.6649, 0.7611, 0.5752], ["O", 0.1531, 0.2871, 0.6733], ["Y", 0.4873, 0.9022, 0.7525], ["O", 0.5519, 0.7398, 0.8387], ["Y", 0.7118, 0.7893, 0.9286], ["Y", 0.9268, 0.9659, 0.017], ["O", 0.8483, 0.7924, 0.3918], ["O", 0.947, 0.5388, 0.4375], ["O", 0.9318, 0.2929, 0.2001], ["Y", 0.5923, 0.2793, 0.2405], ["Pr", 0.5796, 0.9856, 0.2095], ["O", 0.1076, 0.7857, 0.7607], ["Y", 0.0242, 0.9181, 0.6573], ["Y", 0.2732, 0.1291, 0.7075], ["Pr", 0.4938, 0.3209, 0.9064], ["O", 0.1102, 0.4697, 0.0742], ["Y", 0.1233, 0.4609, 0.8737], ["Y", 0.808, 0.6398, 0.5105], ["O", 0.1731, 0.0714, 0.342], ["Y", 0.2805, 0.9326, 0.4294], ["O", 0.3791, 0.9449, 0.1964], ["O", 0.8985, 0.3889, 0.9482], ["Y", 0.013, 0.1938, 0.784], ["Y", 0.7445, 0.098, 0.7849], ["O", 0.4499, 0.9146, 0.5588], ["O", 0.8799, 0.849, 0.8746], ["O", 0.3163, 0.4378, 0.937], ["O", 0.953, 0.6646, 0.1986], ["Y", 0.998, 0.1473, 0.3187], ["Y", 0.5846, 0.4455, 0.4655], ["O", 0.6711, 0.0948, 0.6047], ["O", 0.1153, 0.2743, 0.91], ["Pr", 0.3078, 0.2356, 0.3768], ["O", 0.2467, 0.399, 0.4707], ["Y", 0.7944, 0.2552, 0.0405], ["Pr", 0.7917, 0.4236, 0.7802], ["Y", 0.0687, 0.4317, 0.552], ["Pr", 0.3561, 0.4036, 0.6531], ["Y", 0.375, 0.7537, 0.1899], ["Y", 0.5188, 0.0995, 0.503], ["O", 0.8708, 0.0605, 0.4153], ["O", 0.6708, 0.1518, 0.1393], ["O", 0.7071, 0.5719, 0.35], ["O", 0.4772, 0.2986, 0.5105], ["Y", 0.8951, 0.5363, 0.0615], ["O", 0.1635, 0.8309, 0.2559], ["O", 0.643, 0.958, 0.8461], ["Y", 0.8171, 0.2026, 0.5271], ["O", 0.1627, 0.6068, 0.5013], ["O", 0.9659, 0.2959, 0.4441], ["O", 0.8839, 0.123, 0.9219], ["O", 0.3425, 0.7812, 0.7682], ["Pr", 0.39, 0.6267, 0.8953], ["O", 0.9143, 0.7709, 0.608], ["O", 0.5729, 0.7654, 0.2455], ["O", 0.4682, 0.4641, 0.3109], ["O", 0.8607, 0.2627, 0.6955], ["Y", 0.8529, 0.4139, 0.3251], ["O", 0.461, 0.5775, 0.5489], ["O", 0.7677, 0.8931, 0.1025], ["Y", 0.5999, 0.5467, 0.1728], ["O", 0.3218, 0.0986, 0.5273], ["O", 0.0977, 0.8901, 0.028], ["O", 0.1182, 0.0348, 0.7735], ["O", 0.2798, 0.7534, 0.014], ["O", 0.7121, 0.3102, 0.3984]]}, "run_times": ["r²SCAN and HSE06 on the channel in our DFT code, 2 runs (3 to 12 atoms): 8 to 30 s each on 16 vCPUs (AMD EPYC, Intel Xeon).", "melt, quench and vibrations of the glass with PET-MAD, 6 runs (100 atoms): 2,038 to 2,684 s each on 4 vCPUs (AMD EPYC).", "r²SCAN relaxation of the glass in our DFT code, 6 runs (100 atoms): 202 to 702 s each on 16 vCPUs (AMD EPYC).", "levels of the glass in our DFT code, once with HSE06 and twice with dielectric-dependent PBE0, 6 runs (100 atoms): 234 to 413 s each on 16 vCPUs (AMD EPYC, Intel Xeon).", "melt and quench of the film with PET-MAD, 16 runs (122 atoms): 1,255 to 2,001 s each on 4 vCPUs (AMD EPYC).", "relaxation of the sheet on the film with PET-MAD and D3, 16 runs (158 atoms): 314 to 650 s each on 4 vCPUs (AMD EPYC, Intel Xeon).", "r²SCAN+rVV10 relaxation of the stack in our DFT code, 15 runs (158 atoms): 95 to 262 s each on 16 vCPUs (AMD EPYC, Intel Xeon).", "r²SCAN+rVV10 relaxation of the stack in our DFT code, with no result as it stopped with an error, 2 runs: 25 to 27 s each on 16 vCPUs (AMD EPYC)."]}